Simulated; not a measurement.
{"formula": "Li2HfI6", "space_group": "R-3", "property": "refractive index and optical absorption", "method": {"name": "r²SCAN with spin–orbit coupling, by independent particles, with the shift that would give HSE06's gap without the coupling, and without excitons, local fields or phonons", "program": "dft", "known_error": "In our tests it missed 15 measured gaps of compounds of Tl, Pb or Bi by 0.4 eV on average, mostly too low, and eight refractive indices were 4% too high."}, "notes": ["Each transition is smeared by 0.1 eV, which limits how well an onset is placed.", "Local fields would lower the index and the absorption most for light polarised perpendicular to its layers. In our tests on four layered semiconductors, that index less the one within the layers was 0.2 to 0.6 too high, so a large birefringence may be half the real one, and a small one many times too small or of the wrong sign.", "The onsets share the error of HSE06's gap. In our tests on 150 semiconductors to which it gave 1 to 4 eV, HSE06 missed the measured gap by 0.3 eV on average, and was up to about 1 eV too narrow in ionic ones.", "The remaining notes are on the crystal's structure and ground state.", "The gap of a halide in r²SCAN+rVV10 is typically 25 to 35% too narrow, by our tests.", "With spin–orbit coupling a gap in r²SCAN+rVV10 is usually too narrow, so it needn't be nearer the real one than the gap without."], "structure": {"cell": {"a": 7.196, "c": 20.359}, "sites": [["Li", "6c", 0, 0, 0.3327], ["Hf", "3a", 0, 0, 0], ["I", "18f", 0.0019, 0.3223, 0.0818]], "relaxed_in": "r²SCAN+rVV10", "starting_structure": "a calculated one, made by putting other elements into a structure from the Materials Project or the Crystallography Open Database and relaxing it with the learned potential PET-OMat"}, "values": {"refractive_index_at_long_wavelengths": 2.21, "electronic_permittivity": 4.87, "refractive_index_at_589_nm": 2.37, "refractive_index_at_589_nm_by_polarisation": {"across c": 2.38, "along c": 2.36}, "birefringence_at_long_wavelengths": 0.015, "birefringence_at_589_nm": 0.015, "abbe_number": null, "onset_of_direct_absorption_at_1_per_μm_eV": 2.76, "onset_above_band_gap_eV": 0.13, "onset_of_direct_absorption_at_10_per_μm_eV": 3.04, "direct_absorption_at_589_nm_per_μm": 0, "efficiency_of_an_ideal_solar_cell_0.5_μm_thick_by_direct_absorption_percent": 7.5}, "ground_state": {"method": "r²SCAN+rVV10", "program": "dft", "energy_above_hull_meV_per_atom": 0, "magnetic_order": "none"}, "notes_on_the_results": {"notes": ["Every transition is moved up by 0.59 eV, which without the coupling would make the least direct gap 3.09 eV, as in HSE06. The coupling narrows r²SCAN's least direct gap by 0.38 eV, to 2.12 eV, which the shift makes 2.71 eV. It narrows r²SCAN's band gap by 0.38 eV, and the same change turns the 3.01 eV in HSE06 into 2.63 eV.", "Some polarisation reaches 1 per μm at 2.71 eV, and at 2.79 eV all of them do, a spread of 0.08 eV. By axis, it is first reached at 2.79 eV across c and 2.71 eV along c.", "Up to 10 eV, the mean ε₂, smoothed by 0.1 eV, has peaks of 4.2 at 3.5 eV, 7.2 at 7.5 eV and 7.6 at 8.3 eV.", "The mean index rises by 0.1862 from 656 to 486 nm, for an Abbe number of 7.4, which doesn't count, since the crystal absorbs at or near those wavelengths.", "Sunlight (AM1.5G) offers 4.7 mA/cm² above the band gap of 2.63 eV, of which a film 500 nm thick on a mirror, with no reflection at its front, absorbs 3.5 by direct transitions. With only the radiative loss of a perfect absorber with that gap, a film's efficiency would be 7.5%.", "Without the coupling, by the same functional and shift, absorption would reach 1 per μm at 3.10 eV, which is 0.09 eV above its band gap of 3.01 eV; the index at 589 nm would be 2.34; the Abbe number would be 9.4; a film's efficiency would be 3.3%."]}, "run_times": {"this_property": ["r²SCAN single point, 2 runs (9 atoms): 10 s (50 k-points) and 21 s (162 k-points) on 4 vCPUs (Intel Xeon).", "r²SCAN single point with band energies, 2 runs (9 atoms, 50 k-points): 18 s (bands at 26 k-points) and 19 s (bands at 37 k-points) on 4 vCPUs (Intel Xeon).", "HSE06 single point with band energies (9 atoms, 50 k-points, bands at 2 k-points): 59 s on 16 vCPUs (Intel Xeon).", "r²SCAN+SOC single point with band energies (9 atoms, 50 k-points, with a search for the band edges over many further k-points): 7 s on 16 vCPUs (AMD EPYC).", "r²SCAN+SOC single point with independent-particle optics (9 atoms, 4×4×4 k-mesh, 12×12×12 k-mesh for the optics, 250 bands): 9.9 min on 16 vCPUs (Intel Xeon).", "r²SCAN single point with independent-particle optics (9 atoms, 4×4×4 k-mesh, 12×12×12 k-mesh for the optics, 125 bands): 82 s on 16 vCPUs (Intel Xeon).", "r²SCAN single point with independent-particle optics (9 atoms, 4×4×4 k-mesh, 125 bands, k·p interpolation between the k-points): 71 s on 4 vCPUs (Intel Xeon).", "Together these used 3.5 vCPU-hours."]}}